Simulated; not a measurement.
{"film": "amorphous MgAl₂O₄", "guest": "Cu", "charge": "0", "method": "Plane-wave PAW DFT in our DFT code, at Γ, in fixed periodic cells with one added atom of the guest. Many starts were proposed by a learned potential, and r²SCAN found every structure here, with a cutoff of 330 eV, coarse grids and a held total spin. Energies are single points at those structures, with a free spin and the program's search for lower electronic states, in r²SCAN, r²SCAN+rVV10 and PBEsol at 570 eV, and in HSE06 and DD-PBE0 at 510 eV. (The cutoffs are smooth, and the program's warnings quote their upper ends, 10% higher.) Another method may prefer another site, spin or path than r²SCAN's. DD-PBE0 is PBE0 with 1/ε∞ of exact exchange, here 0.36. A full shell with a wide gap was tested for a magnetic state only in r²SCAN. There is no spin–orbit coupling, and no thermal or zero-point term. A cell's highest filled and lowest empty Kohn–Sham levels are given where they lie at the guest, shifted for its images, which can put them outside the gap.", "cells": "The film is modelled by 6 periodic cells, with no surface, which were chosen from 8 for a low energy and a wide gap. First the learned potential PET-MAD-S 1.6 quenched them from the melt at a median rate of about 60 K/ps, with springs to keep hot anions from pairing. r²SCAN, in an earlier build of our DFT code, then aged each by keeping whichever of over 100 local disturbances lowered it, and r²SCAN+rVV10 relaxed it to zero stress. This record uses 2 of them.", "check_against_measurements": "This film and charge haven't been checked. In the method's main check, which it missed, singly charged ions' barriers in SiO₂ and As₂Se₃ were about a quarter too low. Six looser comparisons were from 56% too low to 31% too high, and four disputed or doubtful measurements were missed by factors of 2 to 9.", "known_errors": "Cells' barriers scatter by a median 21% of their mean. A missed chain leaves a barrier too high, and a missed site too low. Searched twice as hard from another seed, 11 barriers under 2.8 eV moved by a mean of 7% (37% at worst). Higher ones are usually too high: 11 moved by a mean of 12% (39% at worst), mostly downwards. The RPA, at r²SCAN's structures, differed from 113 full shells' barriers by a mean of 4%, and VASP's r²SCAN from 14 barriers by 1%. In cells four times as large, 9 barriers at charge +1 moved by a mean of 1.4%, and 3 other saddles weren't found again. Real films have rarer and deeper traps, and other defects, than a few small cells do.", "film_alone": {"atoms_in_a_cell": {"Al": 30, "Mg": 15, "O": 60}, "density_g_per_cm3": 3.11, "r²SCAN_permittivity_at_Γ_as_a_median_of_three_cells": {"static": 8.49, "optical": 2.79}, "gap_at_Γ_eV": {"r²SCAN": 4.29, "r²SCAN+rVV10": 4.22, "PBEsol": 3.54, "HSE06": 5.33, "DD-PBE0": 7.17}}, "definitions": "A cell's barrier is the highest top on the lowest chain of hops found that takes the guest from its lowest site to a site at least 10 Å away, and counts from the lowest site. The search, in r²SCAN, pulled the guest from the low sites in many directions, ran elastic bands between some of them, converged the saddles that mattered, and relaxed to both sides of each. The other methods were run only at the first site and r²SCAN's one or two highest tops, so they can miss their own highest. It's that atom's own barrier, with no field and no other defect. The charge is the whole cell's, and the barrier has no correction for its images. The film's strain energy is that of its atoms as they stand, with the guest taken away, over the untouched film. Its lasting change compares the last site with the first, each emptied and relaxed. Two of the film's atoms count as bonded up to 0.33 Å over their covalent radii's sum, unless both are Si, Ge, B or P and they share two or more N, O or C neighbours. A bond is listed as broken or made only if their distance also changes by over 0.5 Å, and a metal's contacts with metals, Si or Ge aren't listed.", "this_charge's_mean_energy_over_the_stablest_at_mid-gap_eV": {"r²SCAN": 1.56, "HSE06": 1.97}, "mean_barrier_eV": {"r²SCAN": 1.9, "r²SCAN+rVV10": 1.87, "PBEsol": 1.65, "HSE06": 1.86, "DD-PBE0": 1.89}, "methods_spread_percent_of_r²SCAN's": 13, "methods_agree_on_the_cells'_order": true, "rates": {"about": "log₁₀ of the rate a second of such a move, from each method's mean barrier, with an assumed prefactor of 10¹³ a second, no field, and the film and the charge unchanged. An error of 0.2 eV is 1.5 powers of ten at 400 °C.", "100 °C": {"r²SCAN": -12.7, "r²SCAN+rVV10": -12.3, "PBEsol": -9.3, "HSE06": -12.1, "DD-PBE0": -12.5, "r²SCAN's_slowest_and_fastest_cells": [-17.1, -8.2]}, "400 °C": {"r²SCAN": -1.2, "r²SCAN+rVV10": -1.0, "PBEsol": 0.6, "HSE06": -0.9, "DD-PBE0": -1.2, "r²SCAN's_slowest_and_fastest_cells": [-3.7, 1.2]}}, "by_cell": {"cell 1": {"search": "290 pulls and 19 bands met 74 sites and 23 converged saddles, in 8,407 force calls, of which the last 4,195 gained little or nothing.", "barrier_eV": {"r²SCAN": 2.23, "r²SCAN+rVV10": 2.19, "PBEsol": 1.82, "HSE06": 2.24, "DD-PBE0": 2.36}, "r²SCAN": {"lowest_site": {"film's_bonds_changed": {"made": {"Mg–O": 1}}, "neighbours_Å": "O 2.02, O 2.09, Al 2.53, O 2.54", "guest's_Bader_charge_e": 0.11, "cell's_moment_μB": 1.0, "guest's_Hirshfeld_moment_μB": 0.3, "highest_filled_level": {"over_the_film's_valence_edge_eV": 3.21, "share_on_the_guest": 0.37}, "film's_strain_energy_eV": 0.55, "atoms_within_3.6_Å_of_the_guest_xyz": "O -0.92 -1.05 1.46; O 0.42 2.04 0.00; Al 2.29 -0.90 -0.58; O -2.01 -1.03 -1.16; Al -0.91 2.20 -1.21; O 2.25 -0.87 1.30; Al -2.13 -2.03 0.56; O -2.41 1.81 -0.10; Mg 0.83 -1.92 2.18; O 2.79 0.83 -0.99; Al -1.24 -0.03 2.88; O 1.54 -2.69 -0.51; Al 2.17 2.27 -0.27; Al -3.08 0.27 -0.61; O -1.56 1.17 -2.50; Al -1.36 -0.59 -2.85; O 1.93 -1.15 -2.39; Mg -0.22 2.91 1.63; O -1.22 1.70 2.77; Mg 1.98 0.88 -2.80"}, "highest_top": {"distance_from_the_lowest_site_Å": 6.2, "film's_bonds_changed_since_then": {"broken": {"Al–O": 1, "Mg–O": 2}, "made": {"Al–O": 1, "Mg–O": 2}}, "neighbours_Å": "O 1.86, O 1.99, O 2.27, O 2.37, Mg 2.37", "guest's_Bader_charge_e": 0.42, "cell's_moment_μB": 1.0, "guest's_Hirshfeld_moment_μB": 0.07, "film's_strain_energy_eV": 2.38, "atoms_within_3.6_Å_of_the_guest_xyz": "O 0.34 -1.82 -0.14; O -1.17 1.53 -0.50; O -0.92 -0.63 1.97; O 1.36 1.78 0.75; Mg 2.15 0.59 -0.80; Al -1.24 -1.99 0.86; Al -0.32 2.38 0.83; Al -2.57 0.39 -0.25; O -2.20 -1.30 -0.61; Al 1.10 -2.38 -1.58; O 1.38 2.02 -1.94; O 2.32 -1.18 -2.11; O -1.30 2.21 2.25; Mg 0.57 -0.54 3.34; O 3.34 0.27 0.76; O 1.97 -1.76 2.40; O -3.32 0.21 1.33; Al -0.19 2.41 -2.67"}, "hops": [{"top_eV": 1.26, "neighbours_at_the_top_Å": "O 1.87, O 1.94, O 2.27, Al 2.38, O 2.46, Mg 2.55", "next_site_eV": 0.94, "neighbours_there_Å": "O 1.85, O 1.90, O 2.21, Mg 2.47", "guest_moves_Å": 3.9, "film's_largest_move_Å": 1.1, "lesser_sites_passed": 2}, {"top_eV": 1.75, "neighbours_at_the_top_Å": "O 1.99, O 2.29, O 2.35, Mg 2.38, Mg 2.48, Al 2.52", "next_site_eV": 0.28, "neighbours_there_Å": "O 1.92, O 1.97, O 2.15, O 2.48", "guest_moves_Å": 3.2, "film's_largest_move_Å": 1.1}, {"top_eV": 1.71, "neighbours_at_the_top_Å": "O 1.91, O 2.21, O 2.31, Mg 2.35", "next_site_eV": 1.46, "neighbours_there_Å": "O 1.86, O 1.92, O 2.36, O 2.38, Mg 2.48", "guest_moves_Å": 2.9, "film's_largest_move_Å": 1.3}, {"top_eV": 1.95, "neighbours_at_the_top_Å": "O 1.81, O 1.90, O 2.29, O 2.50, Mg 2.53", "next_site_eV": 1.74, "neighbours_there_Å": "O 1.87, O 1.91, O 2.08, Mg 2.43, Mg 2.49", "guest_moves_Å": 1.3, "film's_largest_move_Å": 1.2}, {"top_eV": 2.23, "neighbours_at_the_top_Å": "O 1.86, O 1.99, O 2.27, O 2.37, Mg 2.37", "next_site_eV": 0.46, "neighbours_there_Å": "O 2.05, O 2.11, Al 2.43, O 2.49, O 2.55, Mg 2.60, Mg 2.75, Al 2.80", "guest_moves_Å": 3.1, "film's_largest_move_Å": 0.4}, {"top_eV": 1.28, "neighbours_at_the_top_Å": "O 1.95, O 2.35, Al 2.56, O 2.57, Al 2.62, Al 2.63", "next_site_eV": 0.96, "neighbours_there_Å": "O 2.00, O 2.20, Al 2.47, O 2.53, Al 2.56", "guest_moves_Å": 3.0, "film's_largest_move_Å": 1.2, "lesser_sites_passed": 1}], "film's_bonds_changed_at_the_end": {"broken": {"Mg–O": 1}}, "lasting_change_in_the_film_eV": 0.0}}, "cell 2": {"search": "413 pulls and 18 bands met 75 sites and 22 converged saddles, in 10,231 force calls, of which the last 3,696 gained little or nothing.", "barrier_eV": {"r²SCAN": 1.57, "r²SCAN+rVV10": 1.56, "PBEsol": 1.48, "HSE06": 1.48, "DD-PBE0": 1.42}, "r²SCAN": {"lowest_site": {"film's_bonds_changed": {"made": {"Mg–O": 1}}, "neighbours_Å": "O 2.03, O 2.07, O 2.35, Al 2.36, O 2.38", "guest's_Bader_charge_e": 0.01, "cell's_moment_μB": 1.0, "guest's_Hirshfeld_moment_μB": 0.29, "highest_filled_level": {"over_the_film's_valence_edge_eV": 2.64, "share_on_the_guest": 0.35}, "lowest_empty_level": {"over_the_film's_valence_edge_eV": 3.61, "share_on_the_guest": 0.27}, "film's_strain_energy_eV": 1.3, "atoms_within_3.6_Å_of_the_guest_xyz": "O -1.61 0.88 0.86; O 1.11 -0.70 -1.60; O -0.94 0.76 -2.02; Al 0.92 -2.14 -0.40; O 1.03 1.24 1.75; Al -0.46 2.13 1.42; Al -0.65 -1.01 -2.41; Al 0.82 -0.30 2.63; Mg -2.59 0.88 -1.02; Mg 2.33 0.89 -1.61; O -0.85 -1.05 2.65; O -0.39 -2.67 -1.56; O -2.47 -1.87 0.41; Al -1.28 -2.40 1.55; O 0.28 -3.14 1.08; Al -2.10 0.38 2.61; O -0.49 3.51 0.44"}, "highest_top": {"distance_from_the_lowest_site_Å": 2.3, "film's_bonds_changed_since_then": {"broken": {"Mg–O": 2}, "made": {"Mg–O": 2}}, "neighbours_Å": "O 1.84, O 1.97, O 1.97, Mg 2.40, O 2.57", "guest's_Bader_charge_e": 0.58, "cell's_moment_μB": 1.0, "guest's_Hirshfeld_moment_μB": 0.01, "film's_strain_energy_eV": 3.53, "atoms_within_3.6_Å_of_the_guest_xyz": "O 0.19 -0.75 1.67; O 0.45 -0.82 -1.73; O -1.14 1.49 -0.59; Mg -1.46 -1.35 -1.34; Al 1.28 0.57 2.11; O 1.17 1.98 1.14; Al -0.43 2.55 0.55; Al 1.46 0.32 -2.57; O -2.76 -1.66 0.07; Al 1.06 -2.56 -1.79; O 1.63 2.00 -2.11; Al -2.51 1.56 -1.68; Al -0.44 -1.14 3.28; O 2.65 -2.14 -0.94; O -2.65 -0.20 -2.35"}, "hops": [{"top_eV": 1.57, "neighbours_at_the_top_Å": "O 1.84, O 1.97, O 1.97, Mg 2.40, O 2.57", "next_site_eV": 0.2, "neighbours_there_Å": "O 2.12, O 2.29, Mg 3.12", "guest_moves_Å": 5.6, "film's_largest_move_Å": 0.4, "lesser_sites_passed": 2}, {"top_eV": 0.98, "neighbours_at_the_top_Å": "O 1.98, O 2.22, Mg 2.48, Al 2.52, Al 2.53, O 2.55", "next_site_eV": 0.19, "neighbours_there_Å": "O 1.97, O 2.07, O 2.53, Al 2.57, Mg 2.67", "guest_moves_Å": 4.8, "film's_largest_move_Å": 0.4, "lesser_sites_passed": 1}, {"top_eV": 0.56, "neighbours_at_the_top_Å": "O 1.94, O 2.23, Al 2.32, O 2.34, Al 2.47, Mg 2.58, Mg 2.94", "next_site_eV": 0.0, "neighbours_there_Å": "O 2.03, O 2.07, O 2.35, Al 2.36, O 2.38", "guest_moves_Å": 3.1, "film's_largest_move_Å": 0.4}], "film's_bonds_changed_at_the_end": "none", "lasting_change_in_the_film_eV": 0.0}}}, "doubts": ["Some of these results are doubtful; see the notes after them."], "notes_on_the_results": {"doubts": ["At the highest top in cell 1, in r²SCAN, r²SCAN+rVV10, PBEsol, HSE06 and DD-PBE0, an electron lies in the film, away from the guest.", "At the highest top in cell 1, the program questions the state or energy in HSE06 and DD-PBE0 (gap_may_close).", "At the highest top in cell 2, in r²SCAN, r²SCAN+rVV10, PBEsol, HSE06 and DD-PBE0, an electron lies in the film, away from the guest."]}, "run_times": ["further relaxations at one charge, in r²SCAN at the searches' cutoff, in our DFT code, 2 runs (106 atoms): 1,557 to 1,927 s each on 16 vCPUs (Intel Xeon).", "a stretch of the search for hops, in r²SCAN at the searches' cutoff, in our DFT code, 8 runs (106 atoms): 914 to 8,483 s each on 16 vCPUs (AMD EPYC, AMD EPYC 9755, Intel Xeon).", "bands that could complete a lower chain, in r²SCAN at the searches' cutoff, in our DFT code (106 atoms): 72 s on one H100.", "single points in r²SCAN, with the search for lower states, in our DFT code, 6 runs (105 to 106 atoms): 42 to 968 s each on 8 vCPUs (AMD EPYC 9755, Intel Xeon).", "single points in r²SCAN, then r²SCAN+rVV10, then PBEsol, with the search for lower states, in our DFT code, 4 runs (106 atoms): 118 to 418 s each on 8 vCPUs (AMD EPYC, Intel Xeon).", "single points in HSE06, then DD-PBE0, with the search for lower states, in our DFT code, 2 runs (106 atoms): 402 to 891 s each on 16 vCPUs (Intel Xeon).", "relaxations of the film with the guest taken out, in r²SCAN at the searches' cutoff, in our DFT code, 2 runs (105 atoms): 197 to 216 s each on 4 vCPUs (Intel Xeon).", "single points in HSE06, then DD-PBE0, with the search for lower states, in our DFT code, 2 runs (106 atoms): 28 to 29 s each on one H100."]}